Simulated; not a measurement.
{"formula": "Tl2Sn2S5", "space_group": "C2/c", "property": "electric field gradients and quadrupole couplings", "method": {"name": "r²SCAN+rVV10", "program": "dft", "known_error": "In our tests on 74 crystals, 83 quadrupole couplings of various elements lay typically 10% from the measured ones, and within 25% four times in five, though small ones can be far off."}, "notes": ["The gradients are for atoms at rest. Vzz is the tensor's principal value of largest size. A coupling is the size of eQVzz/h, for the isotope's tabulated quadrupole moment Q (Stone, IAEA, INDC(NDS)-0833, 2021). A site's number counts its element's sites in the structure's order.", "Spin–orbit coupling is left out, which can move the gradients at and beside Tl and Sn. In our tests it moved some heavy elements' by next to nothing, and Bi's in Bi₂Se₃ by over half.", "We haven't compared a gradient at Tl with measurement, so the known error doesn't cover it.", "The remaining notes are on the crystal's structure and ground state.", "The gap in r²SCAN+rVV10 is typically 20 to 30% too narrow, by our tests."], "caution": "Some of these results are doubtful; see the notes after them.", "values": {"sites": {"Tl": {"Vzz_1e21_V_per_m2": -9.6, "asymmetry": 0.75}, "Sn": {"Vzz_1e21_V_per_m2": -4.92, "asymmetry": 0.37}, "S1": {"Vzz_1e21_V_per_m2": -12.9, "asymmetry": 0.88, "Vzz_axis": "at 87° to its shortest bond (to Sn)", "isotope": "33S", "quadrupole_coupling_size_MHz": 21.6, "highest_NQR_line_MHz": 12.1}, "S2": {"Vzz_1e21_V_per_m2": 10.3, "asymmetry": 0.91, "Vzz_axis": "at 24° to its shortest bond (to Sn)", "isotope": "33S", "quadrupole_coupling_size_MHz": 17.3, "highest_NQR_line_MHz": 9.8}, "S3": {"Vzz_1e21_V_per_m2": -9.79, "asymmetry": 0.98, "isotope": "33S", "quadrupole_coupling_size_MHz": 16.4, "highest_NQR_line_MHz": 9.43}}}, "structure": {"cell": {"a": 11.127, "b": 7.659, "c": 11.554, "beta": 108.38}, "sites": [["Tl", "8f", 0.2205, 0.3263, 0.317], ["Sn", "8f", 0.0934, 0.1577, 0.941], ["S", "4e", 0, 0.674, 0.25], ["S", "8f", 0.0128, 0.1398, 0.1155], ["S", "8f", 0.1962, 0.4515, 0.0396]], "relaxed_in": "r²SCAN+rVV10", "starting_structure": "a measured one from the Crystallography Open Database"}, "ground_state": {"method": "r²SCAN+rVV10", "program": "dft", "energy_above_hull_meV_per_atom": 10, "magnetic_order": "none"}, "notes_on_the_results": {"notes": ["By Löwdin's projections, S1's p orbital along the axis of Vzz holds 1.75 electrons, and the two across it 1.42 each on average; S2's p orbital along the axis of Vzz holds 1.35 electrons, and the two across it 1.62 each on average; S3's p orbital along the axis of Vzz holds 1.69 electrons, and the two across it 1.45 each on average. These counts move charge from anions to cations, so they compare only between sites with like neighbours, and to about 0.03 electron. In our tests such counts followed large changes of a gradient, but not always those of about 10%.", "Where the asymmetry is near 1, Vzz's sign and axis say little."]}, "run_times": {"this_property": ["r²SCAN+rVV10 single point with electric field gradients (18 atoms, 96 k-points): 14 s on 16 vCPUs (Intel Xeon).", "r²SCAN+rVV10 single point (18 atoms, 96 k-points): 17 s on 16 vCPUs (AMD EPYC).", "Together these used 8.3 vCPU-minutes."]}}